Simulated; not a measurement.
{"material": "amorphous Ta₅₇Hf₂₉Al₁₄ oxide", "nominal_atomic_percent": {"Al": 4.35, "Hf": 9.02, "O": 68.9, "Ta": 17.73}, "how_its_cells_were_made": "The learned potential PET-MAD-S 1.6 cooled 6 melts of about 100 atoms (starting temperature 4300 to 4500 K) at 94 to 99 K/ps, with its pressure corrected to DFT's, to 45% of their starting temperature, and then to 300 K in a few ps. VASP, in r²SCAN+rVV10 without spin, then relaxed each glass's atoms and volume at 0 K. Springs kept the hot anions from pairing. So fast a quench leaves more disorder than a real glass has, and the composition may really crystallise or unmix.", "cells": 6, "density": {"method": "The volume that VASP's r²SCAN+rVV10 gave after the learned potential's quench.", "known_error": "It was 4% from the measured density (root mean square) in 45 oxide glasses and dense films.", "g_per_cm3": 7.66}, "thermal_conductivity": {"method": "Calculated by the harmonic theory of Allen and Feldman, in r²SCAN+rVV10 without spin, by our plane-wave PAW DFT code. That relaxed each cell's atoms again at its volume, to 0.003 eV/Å, and found its force constants by perturbation theory, at 500 eV and Γ. They were interpolated to 4×4×4 wavevectors, with the long-ranged forces of the Born charges. A mode's diffusivity sums its couplings to the others by the heat flux, and we gave that sum's delta function a Gaussian's standard deviation of 1.1 to 1.2 meV, which is four spacings of the lower half of the modes. The modes have Bose–Einstein statistics, and the structure is frozen at every temperature. Anharmonicity, the long free paths of sound waves, any electrons' heat and a film's interfaces are left out.", "known_error": "It usually reads low, and it failed its check on films. For about 55 bulk oxide glasses at room temperature, it gave a median 0.8 of the measured value, and 0.65 to 1.1 for eight in ten. About a quarter of those were measured as diffusivities, which we multiplied by our own heat capacities. For 19 oxide and nitride films the median was 0.8 too, but that range was 0.5 to 1.6, and it predicted the changes between one laboratory's films no better than assuming none. In–Zn and In–Ga–Zn oxides read 0.45 to 0.75, and no oxide of Hf or Zr could be checked. Other temperatures are nearly unchecked, and the cold values can be much lower still, as Si₃N₄'s was at 100 K.", "numerical_tests": "In tests on three to fourteen oxide cells each, other k-points, a higher cutoff or HSE06 moved the value at 300 K by under 2%. Twice the atoms moved Al₂O₃'s by 2%, and SiO₂'s by −1 ± 8%. VASP's force constants, with our own sum, agreed within 3% in two cells.", "cautions": ["Some of these results are doubtful; see the notes after them."], "at_300_k_w_per_m_k": 0.708, "its_standard_error_over_the_cells": 0.01, "by_cell_at_300_k_w_per_m_k": {"1": 0.73, "2": 0.727, "3": 0.703, "4": 0.732, "5": 0.677, "6": 0.682}, "thermal_diffusivity_at_300_k_mm2_per_s": 0.306, "by_temperature_w_per_m_k": {"100 K": 0.358, "150 K": 0.486, "200 K": 0.582, "250 K": 0.654, "300 K": 0.708, "400 K": 0.779, "500 K": 0.821, "600 K": 0.847}, "notes_on_the_results": {"cautions": ["In cell 6, some interpolated modes away from Γ are imaginary, and are left out."]}}, "minimum_thermal_conductivity": {"method": "Cahill and Pohl's formula, for comparison, with the speeds of sound from Voigt's averages of VASP's r²SCAN+rVV10 elastic constants. For those a learned potential proposed how the ions follow a strain.", "known_error": "For about 75 oxides and nitrides, the value at 300 K was a median 1.0 times the measured one, and 0.7 to 1.6 for eight in ten. Such cells' Young's moduli average about a fifth under the measured ones, so the speeds are probably a tenth low.", "longitudinal_and_transverse_speeds_km_per_s": [4.26, 2.35], "at_300_k_w_per_m_k": 0.83, "at_high_temperature_w_per_m_k": 0.9}, "thermodynamics": {"method": "Our harmonic sums over the same r²SCAN+rVV10 modes of our DFT code, at constant volume.", "known_error": "They weren't checked against measurements. They leave out anharmonicity, expansion, the glass transition and the configurational entropy.", "heat_capacity_j_per_g_k": {"100 K": 0.127, "150 K": 0.188, "200 K": 0.236, "250 K": 0.274, "300 K": 0.302, "400 K": 0.339, "500 K": 0.361, "600 K": 0.375}, "vibrational_entropy_at_300_k_j_per_k_and_mole_of_atoms": 19.7, "zero_point_energy_mev_per_atom": 73.0}, "vibrations": {"method": "Our sums over the same harmonic r²SCAN+rVV10 modes and Allen–Feldman diffusivities of our DFT code, with the cells pooled. A participation ratio is 1 where all atoms share a mode's energy equally.", "known_error": "They weren't checked against measurements. In four cells of various glasses, VASP's wavenumbers agreed within about 5 cm⁻¹ (root mean square). So small a cell describes the lowest band poorly, and overstates a localised mode's participation ratio.", "columns": ["per cent of the modes", "their mean diffusivity in mm²/s", "per cent of the conductivity at 300 K", "their mean participation ratio at Γ", "per cent of the infrared intensity at Γ, by the Born charges of every cell"], "by_wavenumber_per_cm": {"0 to 100": [10.3, 0.506, 23.1, 0.24, 0.6], "100 to 200": [17.5, 0.326, 24.4, 0.31, 3.6], "200 to 300": [15.1, 0.272, 16.3, 0.37, 11.5], "300 to 400": [13.3, 0.274, 13.0, 0.34, 15.6], "400 to 500": [12.6, 0.23, 8.9, 0.28, 15.8], "500 to 600": [9.0, 0.22, 5.1, 0.22, 16.4], "600 to 700": [8.3, 0.239, 4.2, 0.2, 16.3], "700 to 800": [5.6, 0.296, 2.8, 0.22, 11.0], "800 to 900": [4.6, 0.27, 1.6, 0.18, 5.9], "900 to 1000": [3.2, 0.154, 0.5, 0.09, 2.8], "1000 to 1100": [0.6, 0.045, 0.0, 0.05, 0.6]}}, "dielectric_response": {"method": "Perturbation theory in r²SCAN+rVV10 by our DFT code, on a shifted 2×2×2 mesh, with the ions' part from the harmonic modes at Γ. One soft mode can dominate that part in a cell, so these are medians over every cell.", "known_error": "These weren't themselves checked against measurements. In 356 oxide cells both constants were a median 2% above those of a method in VASP, whose static constant erred by about 25% against measured oxides. That one was 1.6 to 1.8 times too high for five of nine films with much La or Zr, and only 0.4 to 0.6 of the four highest measured constants, those of Nb₂O₅, SrTa₂O₆, LaLuO₃ and a bismuth borate.", "electronic_dielectric_constant": 4.08, "static_dielectric_constant": 17.1, "mean_born_charges_e": {"Al": 3.25, "Hf": 5.2, "O": -2.37, "Ta": 5.77}}, "run_times": ["r²SCAN+rVV10 relaxation, perturbation theory with a field and Allen–Feldman sums in our DFT code, 6 runs (99 to 100 atoms): 556 to 708 s each on 16 vCPUs (AMD EPYC)."]}